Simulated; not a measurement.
{"formula": "Sc3CrO6", "space_group": "R-3", "property": "relaxed structure and ground state", "method": {"name": "BLYP", "program": "dft", "in_general": "The crystal is relaxed with density functional theory in a plane-wave PAW code, using BLYP, a GGA functional, with spin. DFT starts from a learned potential's guess (PET-MAD or PET-OMat) where that lies near the starting structure, and from the starting structure too where the guess goes far. A few collinear magnetic orders are tried wherever a moment survives, and the relaxation keeps the starting symmetry unless such an order lowers it. All this is at 0 K, for perfectly ordered crystals, without zero-point energy, spin–orbit coupling, a Hubbard U or long-range dispersion forces."}, "values": {"volume_Å3_per_atom": 11.85, "density_g_per_cm3": 3.96, "formation_energy_eV_per_atom": -3.315, "band_gap_eV": 2.11, "least_direct_gap_eV": 2.13, "magnetic_order": "antiferromagnetic", "net_spin_moment_μB_per_formula_unit": 0.0, "largest_atomic_spin_moment_μB": 2.41}, "structure": {"cell": {"a": 8.9, "c": 10.37}, "sites": [["Sc", "18f", 0.0424, 0.2667, 0.2054], ["Cr", "3a", 0, 0, 0], ["Cr", "3b", 0, 0, 0.5], ["O", "18f", 0.0254, 0.2092, 0.4009], ["O", "18f", 0.0271, 0.1864, 0.8781]], "relaxed_in": "BLYP", "starting_structure": "a calculated one from the Alexandria database", "before_relaxation": {"space_group": "R-3", "cell": {"a": 8.86, "c": 10.345}, "sites": [["Sc", "18f", 0.0423, 0.267, 0.2058], ["Cr", "3a", 0, 0, 0], ["Cr", "3b", 0, 0, 0.5], ["O", "18f", 0.025, 0.2104, 0.4011], ["O", "18f", 0.0273, 0.1868, 0.8772]]}}, "notes_on_the_results": {"notes": ["Relaxed Sc₃CrO₆: space group R-3, 20 atoms in the primitive cell, 11.85 Å³ per atom, 3.96 g/cm³", "Neighbours: Sc has 6 O at 2.08 to 2.21 Å. Cr1 has 6 O at 2.00 Å [CrO₆ octahedron, angles 84 to 96°]. Cr2 has 6 O at 2.04 Å [CrO₆ octahedron, angles 83 to 97°]. O1 has 1 Cr at 2.04 Å and 3 Sc (1 at 2.08, 1 at 2.20 and 1 at 2.21 Å). O2 has 1 Cr at 2.00 Å and 3 Sc (2 at 2.13 and 1 at 2.17 Å). The shortest Sc–Cr distance is 3.07 Å and Sc–Sc 3.27 Å.", "Formation energy: −3.315 eV per atom, from hcp Sc (space group P6_3/mmc), antiferromagnetic bcc Cr (space group Im-3m) and O₂ molecules.", "Magnetism: antiferromagnetic, with no net moment. Spins are opposed in half of the Cr1–Cr2 pairs at 5.18 Å and in half at 5.42 Å. The spins form (001) layers 1.7 Å apart, two up and two down. The moments within atomic spheres, whose radii are about 0.4 of each atom's shortest bond and so grow with it, are Cr1 ±2.34, Cr2 ±2.41 μB.", "This is the lowest state found from eight collinear starts. On the structure relaxed from parallel spins, rougher runs with fewer k-points give the states these energies in meV per Cr, by the share of pairs that are opposed: this order (half of Cr1–Cr2 at 5.18 Å, half at 5.42 Å, all of Cr1–Cr1 at 6.19 Å and all of Cr2–Cr2 at 6.19 Å), −1.3; none of Cr1–Cr2 at 5.18 Å, 2/3 at 5.42 Å, 2/3 of Cr1–Cr1 at 6.19 Å and 2/3 of Cr2–Cr2 at 6.19 Å, −0.9; all of Cr1–Cr2 at 5.18 Å, 1/3 at 5.42 Å, 2/3 of Cr1–Cr1 at 6.19 Å and 2/3 of Cr2–Cr2 at 6.19 Å, −0.8; parallel, 0. With the full k-points, and relaxed only where that promised a gain, this state lies 1.3 meV per Cr below parallel spins. Relaxing this order promised next to no gain, so its structure is the one to which the parallel start relaxed. The list leaves out further states, from −0.7 up.", "Band gap (BLYP): 2.11 eV, indirect. The least direct gap is 2.13 eV. That is in the zone of the magnetic cell, which is twice as large as the crystal's primitive cell and folds its bands."]}, "run_times": {"this_calculation": ["The learned potential PET-OMat, first guess at the structure, which DFT may not use (20 atoms): 12 s on 4 vCPUs (AMD EPYC).", "BLYP single point, 5 runs: from 5 s (20 atoms, 32 k-points, light settings) to 15 s (20 atoms, 54 k-points, spin-polarised) on 4 vCPUs, summing to 50 s.", "BLYP single point, 10 runs (spin-polarised): from 7 s (20 atoms, 196 k-points) to 4.5 min (40 atoms, 108 k-points) on 16 vCPUs, summing to 7.8 min.", "BLYP relaxation (20 atoms, 54 k-points, spin-polarised, 5 steps): 6 s on 16 vCPUs (AMD EPYC).", "BLYP single point with band energies, 2 runs (40 atoms, 108 k-points, spin-polarised): 47 s (bands at 41 k-points) and 85 s (bands at 44 k-points) on 16 vCPUs (AMD EPYC).", "Together these used 2.8 vCPU-hours."]}}